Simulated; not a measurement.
{"fragment": "HCO", "formula": "CHO", "covered_by": "CO*, 10 in the cell, or 9.8 a nm²", "face": "Ru(0001)", "about": "Part of a network of reactions for the thermal atomic layer deposition of Ru on itself. The slab was cut from the crystal at rev-vdW-DF2's lattice (a = 2.711, c = 4.276 Å), and is 6.4 Å thick, with its lowest 50% of atoms held. In rev-vdW-DF2's tests of this slab with Cl, CO and an adatom, a finer k-mesh than the energies' moved an energy of adsorption by up to 0.01 eV (0.5%), a wider cell (where the site was the same) by 0.01 eV (0.6%), and more held layers by 0.07 eV (3.3%), where the percentages are of those energies' mean size.", "method": "Plane-wave PAW DFT in our DFT code. rev-vdW-DF2 made the structures and vibrations, from starts that learned potentials proposed, and r²SCAN+rVV10, optB88-vdW and RPBE are single points on those structures. optB88-vdW is close kin to rev-vdW-DF2, so their agreement shows little. RPBE has no dispersion, so it binds large fragments too weakly, to the slab and to each other. A star marks what is adsorbed. Energies are electronic, with no zero-point energy unless they say so. PET-MAD ran with D3 dispersion. The slab is Ru64, with its lowest 32 atoms held, in a cell of 1.02 nm² by 22.5 Å, with a dipole correction. Its k-mesh is 2×2 shifted for structures and 3×3 shifted for energies, which are extrapolated from a Gaussian smearing of 0.2 eV. Each energy had a search for lower electronic states. rev-vdW-DF2's also tested for a magnet, and the other methods have spin only where it found one. In a bond or a structure the slab's atoms are marked (s) and the layer's (l), and z is from the slab's highest atom under the layer alone. Atoms count as bonded within 1.22 times the sum of their covalent radii plus 0.1 Å, and hollows of different stacking aren't told apart. Wavenumbers are with the slab held still, so by the reduced mass the stretch of a bond to one of its atoms is too low, by up to about half where that atom is much the lighter. The layer is held still too, so the stretch of a heavy atom's bond to one of its light atoms can be several times too low. The layer's copies are spectators, and whatever the equation names is added to them. Every structure has that same count, which stay whole on the slab but are arranged anew, and its energy is taken against the layer alone, as its own search arranged it, which needn't be the lowest way. What is added can squeeze the spectators into the rest of a small cell, which can cost more than on a wide face at this coverage. Only a metal atom that is added, bare or in a complex, may bond to spectators, and not if one of its ligands is their like. Any other bond to one counts as another species, and so as another step. Whether such a layer would form, or last at a process's temperature, isn't tested here.", "the_layer_alone_in_rev-vdW-DF2": {"copies_by_their_bonds": {"C to 3 Ru": 7, "C to 1 Ru": 3}}, "known_errors": ["Against 9 binding energies of H, O and small molecules on Ru, Rh and Ir, derived from measurements, the mean absolute error was 0.33 eV (29% of the mean size) in rev-vdW-DF2, 0.49 (43%) in r²SCAN+rVV10, 0.33 (29%) in optB88-vdW and 0.29 (25%) in RPBE. In rev-vdW-DF2, all of them were too strong. RPBE's error is mostly that of NH₃ and two alkanes, which it binds too weakly or not at all. In rev-vdW-DF2, 7 differences between them of over 0.2 eV (0.61 on average) were 25% off, and 100% had the right sign. So rev-vdW-DF2 missed our pass mark (0.2 eV and 25%, with differences under 50% off and 85% right in sign). Trends between faces are barely tested. No measured case had a halogen, a precursor or a large ligand, or was on Mo or a compound.", "That check is of clean faces. Among spectators only two values were checked, water's binding among O on Ru and CO's barrier to burning among O on Rh (with 0.44 of a layer, against the measured 0.5), and the mean absolute error was 0.18 eV (20% of the mean size) in rev-vdW-DF2, 0.33 (37%) in r²SCAN+rVV10, 0.18 (21%) in optB88-vdW and 0.27 (30%) in RPBE. These are too few for a pass.", "A lower arrangement may exist. A fragment that is no step's reactant has seldom had such a start.", "Of 161 random states and tops on covered faces, a search twice as long from another seed found one lower by over 0.1 eV for 29 (18%), by 1.12 eV at most, and only a higher one for 25. It found one for 1 of the 2 that had none.", "In 14 random cases with no spin in the narrower cells, VASP's r²SCAN+rVV10 gave the saddles' heights over their two ends within 0.008 eV of this program's on average (1.0% of their mean size), and 0.04 eV at worst."], "search": "The learned potential PET-MAD relaxed 72 starts, and then 32 changes to the lowest. Some were set aside, as it bonded to a spectator (17 starts); it broke up (3 starts). Another learned potential relaxed the lowest again. DFT relaxed 5 of the proposed structures.", "reaction": "CH4(g) + H2O(g) → HCO* + 2.5 H2(g)", "its_energy_eV": {"covered": {"rev-vdW-DF2": 1.31, "r²SCAN+rVV10": 1.49, "optB88-vdW": 1.29, "RPBE": 2.4, "range": "1.11 eV, 68% of their mean size (0.20 eV without RPBE)", "signs": "agree"}, "clean": {"rev-vdW-DF2": 1.14, "r²SCAN+rVV10": 1.23, "optB88-vdW": 1.13, "RPBE": 1.88}}, "rise_from_the_clean_face_eV": {"rev-vdW-DF2": 0.17, "r²SCAN+rVV10": 0.26, "optB88-vdW": 0.16, "RPBE": 0.52, "range": "0.36 eV, 130% of their mean size (0.10 eV without RPBE)", "signs": "agree"}, "in_rev-vdW-DF2": {"bonded": "C to 2 Ru; O to 1 Ru", "bonded_on_the_clean_face": "C to 2 Ru; O to 2 Ru", "bonds_to_the_slab_Å": {"C1–Ru(s)": [2.15, 2.15], "O3–Ru(s)": [2.07]}, "own_bonds_Å": {"C1–H2": 1.11, "C1–O3": 1.29}, "bader_charge_e": -0.41, "bader_charges_e": {"C1": 0.47, "H2": 0.11, "O3": -0.98}, "work_function_eV": {"the_layer_alone": 6.91, "with_it": 6.86}, "wavenumbers_cm-1": "212 236 293 364 497 726 1191 1224 2885", "to_the_nearest_spectators_Å": ["C1–C(l) 2.80", "C1–C(l) 2.83", "O3–C(l) 3.20"], "structure_Å": "C1 0.00 0.00 1.62; H2 0.00 -0.65 2.52; O3 -0.01 1.27 1.85; Ru(s) -1.34 -0.49 0.00; Ru(s) 1.32 -0.49 0.00; Ru(s) 0.00 1.87 -0.13; C(l) -2.78 0.33 1.44; C(l) 2.80 0.36 1.44; C(l) 2.45 3.30 1.54"}, "doubts": ["Some of these results are doubtful; see the notes after them."], "notes_on_the_results": {"doubts": ["In rev-vdW-DF2 2 of 5 starts of HCO* on the clean face didn't stay as they were. The lowest of those became CO* + H*, 1.00 eV below the given state, which may be short-lived."]}, "run_times": ["a search for a fragment's layers with the learned potential PET-MAD (104 atoms): 2,716 s on 16 vCPUs (AMD EPYC).", "anneals by molecular dynamics, and relaxations with a learned potential, and not DFT (84 atoms): 67 s on one shared H100.", "relaxations with a learned potential, and not DFT, 2 runs (84 to 87 atoms): 2 to 3 s each on one shared H100.", "rev-vdW-DF2 relaxation of a slab in our DFT code, 9 runs (84 to 87 atoms): 60 to 342 s each on 16 vCPUs (AMD EPYC, Intel Xeon).", "rev-vdW-DF2 single point on a slab in our DFT code, with a search for lower electronic states, 3 runs (84 to 87 atoms): 22 to 448 s each on 16 vCPUs (AMD EPYC, Intel Xeon).", "a search for a fragment's poses with the learned potential PET-MAD (67 atoms): 106 s on 16 vCPUs (AMD EPYC).", "a search for a fragment's poses among spectators with the learned potential PET-MAD (87 atoms): 310 s on 16 vCPUs (AMD EPYC).", "r²SCAN+rVV10 single point on a slab in our DFT code, with a search for lower electronic states, 2 runs (84 to 87 atoms): 137 to 349 s each on 16 vCPUs (AMD EPYC, Intel Xeon).", "optB88-vdW single point on a slab in our DFT code, with a search for lower electronic states, 2 runs (84 to 87 atoms): 42 to 89 s each on 16 vCPUs (AMD EPYC).", "RPBE single point on a slab in our DFT code, with a search for lower electronic states, 2 runs (84 to 87 atoms): 32 to 44 s each on 16 vCPUs (AMD EPYC, Intel Xeon).", "rev-vdW-DF2 force constants of an adsorbate by finite differences in our DFT code (87 atoms): 296 s on 16 vCPUs (AMD EPYC)."]}